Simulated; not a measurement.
{"formula": "CuFeO3", "space_group": "R-3", "property": "band gap", "method": {"name": "HSE06, without phonons or spin–orbit coupling", "program": "dft", "known_error": "In our tests on 44 magnetic insulators of 3d metals, HSE06 missed the measured gap, mostly an edge of absorption, by 0.7 eV on average, and was usually too wide."}, "notes": ["The least direct gap is taken within one spin.", "HSE06's band edges were sought on its k-mesh, at points where the ground state's bands lie at or near their edges, and where its own levels pointed to a narrower gap. So a place that symmetry doesn't fix is usually taken from those bands, and is only rough.", "Coordinates of k are in the reciprocal axes of the conventional cell.", "The remaining notes are on the crystal's structure and ground state.", "r²SCAN binds monovalent Cu in oxides too weakly against divalent Cu and the metal, by about 0.1 eV for each Cu atom in our test against measurement. So it makes Cu₂O unstable against CuO and Cu, though the real one is stable.", "r²SCAN+U can choose the wrong magnetic order, or give one to a crystal that really has none."], "structure": {"cell": {"a": 4.985, "c": 13.601}, "sites": [["Cu", "6c", 0, 0, 0.1534], ["Fe", "6c", 0, 0, 0.3563], ["O", "18f", 0.0026, 0.3066, 0.7504]], "relaxed_in": "r²SCAN+U (U = 2.5 eV on Fe)", "starting_structure": "a calculated one, made by putting other elements into a structure from the Materials Project or the Crystallography Open Database and relaxing it with the learned potential PET-OMat"}, "values": {"band_gap_eV": 1.73, "gap_type": "indirect", "valence_top_at": "zone-boundary point k = (0, 0, 1.5)", "conduction_bottom_at": "near k = (0.19, 0.28, 1.03)", "least_direct_gap_eV": 1.82, "least_direct_gap_at": "zone-boundary point k = (0, 0, 1.5)", "sizes_of_the_largest_moments_within_atomic_spheres_μB": {"Fe": 3.91, "Cu": 1.04}}, "ground_state": {"method": "r²SCAN+U", "program": "dft", "energy_above_hull_meV_per_atom": 32, "band_gap_eV": 0.75, "magnetic_order": "ferrimagnetic"}, "notes_on_the_results": {"notes": ["Both edges belong to the majority spin."]}, "run_times": {"this_property": ["HSE06 single point with band energies (10 atoms, 81 k-points, bands at 13 k-points, spin-polarised): 25 s on 16 vCPUs (AMD EPYC)."]}}